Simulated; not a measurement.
{"formula": "CrV2O6", "space_group": "C2", "property": "band gap", "method": {"name": "HSE06, without phonons or spin–orbit coupling", "program": "dft", "known_error": "In our tests on 44 magnetic insulators of 3d metals, HSE06 missed the measured gap, mostly an edge of absorption, by 0.7 eV on average, and was usually too wide."}, "notes": ["The least direct gap is taken within one spin.", "HSE06's band edges were sought on its k-mesh, at points where the ground state's bands lie at or near their edges, and where its own levels pointed to a narrower gap. So a place that symmetry doesn't fix is usually taken from those bands, and is only rough.", "Excitations within a partly filled d shell can absorb light far below this gap.", "Coordinates of k are in the reciprocal axes of the conventional cell.", "The remaining notes are on the crystal's structure and ground state.", "r²SCAN+U can choose the wrong magnetic order, or give one to a crystal that really has none."], "caution": "The crystal's structure or ground state is in some doubt; see the notes after the results.", "structure": {"cell": {"a": 10.204, "b": 8.968, "c": 5.41, "beta": 110.75}, "sites": [["Cr", "2a", 0, 0, 0], ["Cr", "2b", 0, 0.1598, 0.5], ["V", "4c", 0.2082, 0.6797, 0.0279], ["V", "4c", 0.2175, 0.4677, 0.56], ["O", "4c", 0.0993, 0.0053, 0.3856], ["O", "4c", 0.1109, 0.157, 0.8879], ["O", "4c", 0.1329, 0.3069, 0.4611], ["O", "4c", 0.137, 0.6079, 0.7195], ["O", "4c", 0.1561, 0.5764, 0.2349], ["O", "4c", 0.1644, 0.8674, 0.0462]], "relaxed_in": "r²SCAN+U (U = 1 eV on Cr and 1 eV on V)", "starting_structure": "a calculated one from the Materials Project"}, "values": {"band_gap_eV": 2.63, "gap_type": "indirect", "valence_top_at": "near k = (0.29, 0, −0.29)", "conduction_bottom_at": "near k = (0.31, 0.01, 0.13)", "least_direct_gap_eV": 2.74, "least_direct_gap_at": "near k = (0.22, 0.02, 0.15)", "sizes_of_the_largest_moments_within_atomic_spheres_μB": {"Cr": 2.45, "V": 0.74}}, "ground_state": {"method": "r²SCAN+U", "program": "dft", "energy_above_hull_meV_per_atom": 60, "band_gap_eV": 1.28, "magnetic_order": "ferromagnetic"}, "notes_on_the_results": {"notes": ["Both edges belong to the majority spin.", "The remaining notes are on the crystal's structure and ground state.", "Another structure of this formula, one built by analogy with a form of CrTa₂O₆, in space group Pc, lies 29 meV per atom below the crystal."]}, "run_times": {"this_property": ["HSE06 single point with band energies (18 atoms, 36 k-points, bands at 7 k-points, spin-polarised): 62 s on 16 vCPUs (AMD EPYC)."]}}